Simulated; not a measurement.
{"formula": "Ag2PbGeS4", "space_group": "Ama2", "property": "piezoelectric response", "method": {"name": "r²SCAN, from the Berry phases and stresses of strained cells, the Born charges and the vibrations at Γ, at 0 K", "program": "dft", "known_error": "In our tests of r²SCAN on three crystals like wurtzite, d₃₃ was 2 to 20% from the measured one, and a soft crystal's coefficients, or those whose electrons' and atoms' parts largely cancel, can be much further off."}, "notes": ["The coefficients are the independent ones of one domain, in Voigt's notation, with x along a and y in the plane of a and b. e is for a held strain, and d for a free crystal. Both change sign in the inverted crystal.", "The values leave out spin–orbit coupling.", "The remaining notes are on the crystal's structure and ground state.", "r²SCAN puts Cu's and Ag's filled d levels too high, so such a compound's gap is typically 0.6 to 1.1 eV too narrow, and can close.", "With spin–orbit coupling a gap in r²SCAN is usually too narrow, so it needn't be nearer the real one than the gap without."], "caution": "Some of these results are doubtful; see the notes after them.", "values": {"largest_longitudinal_e_C_per_m2": 1.74, "largest_longitudinal_d_pC_per_N": 50.9, "largest_shear_d_pC_per_N": 113, "size_of_hydrostatic_d_pC_per_N": 41.7, "largest_longitudinal_g_mV_m_per_N": 150, "largest_thickness_coupling_k2_percent": 23.5, "largest_shear_thickness_coupling_k2_percent": 28.7, "largest_clamped_film_e31f_C_per_m2": 0.95, "largest_harvesting_figure_GPa": null, "e_C_per_m2": {"e15": 1.35, "e24": 0.43, "e31": 0.77, "e32": 1.32, "e33": 1.44}, "d_pC_per_N": {"d15": 113, "d24": 23.2, "d31": -6.0, "d32": 11.3, "d33": 36.3}, "elastic_constants_GPa": {"C11": 78.6, "C12": 23.4, "C13": 26.8, "C22": 55.2, "C23": 23.1, "C33": 36.8, "C44": 18.5, "C55": 11.9, "C66": 5.5}}, "structure": {"cell": {"a": 10.184, "b": 10.399, "c": 6.887}, "sites": [["Ag", "8c", 0.099, 0.117, 0], ["Pb", "4a", 0, 0, 0.484], ["Ge", "4b", 0.25, 0.2986, 0.4461], ["S", "4b", 0.25, 0.1172, 0.6148], ["S", "4b", 0.25, 0.4599, 0.6574], ["S", "8c", 0.0692, 0.3025, 0.2628]], "relaxed_in": "r²SCAN", "starting_structure": "a calculated one from the Materials Project"}, "ground_state": {"method": "r²SCAN", "program": "dft", "energy_above_hull_meV_per_atom": 0, "magnetic_order": "none"}, "notes_on_the_results": {"notes": ["The longitudinal e is largest in size along (x, y, z) = (0.66, 0.00, 0.75), at +1.74 C/m². Of that, +0.26 comes from the electrons with the atoms held, and +1.48 from the atoms' shifts, to which the vibration at 67 cm⁻¹ (32% Pb, 31% Ag, 24% S and 13% Ge, by kinetic energy) gives +0.79.", "A plate's most nearly longitudinal thickness vibration has a coupling k² of up to 23.5%, with the plate's normal along c. Along it, the static permittivity with the cell held is 20.7, and the stiffness against stretching is 37 GPa. A shear thickness vibration's k² is up to 28.7%, with the normal along a. Its motion is along (x, y, z) = (0.00, 0.00, 1.00), with an e of 1.35 C/m² in size and a stiffness at zero field of 11.9 GPa. The static permittivity along that normal is 42.8.", "In a film that its substrate holds in the plane, the transverse coefficient e₃₁,f, which is the charge on its faces for a stretch in the plane, is up to 0.95 C/m² in size, with the film's normal along (x, y, z) = (0.72, 0.00, 0.69). With that normal, e₃₁,f is −0.95 C/m² for a stretch along (x, y, z) = (−0.69, 0.00, 0.72), against −0.01 for one across that. Of the −0.95, −0.20 comes from the electrons with the atoms held, and −0.75 from the atoms' shifts, to which the vibration at 36 cm⁻¹ (44% Ag, 35% Pb and 15% S, by kinetic energy) gives −0.92. Its square over the permittivity is too unsure to count as a result, since a small error in the forces would change that by more than a quarter.", "In size, the largest longitudinal d is 50.9 pC/N, along (x, y, z) = (0.70, 0.00, 0.71). The largest voltage coefficient g of a plate with electrodes on its faces, which is d over the free crystal's permittivity, both along its normal, is 150 mV m/N, along (x, y, z) = (0.35, 0.00, 0.94). The largest shear coefficient of any cut is 113 pC/N in size, with the field along a, and the shear in a plane that contains the field. The hydrostatic coefficient, which is the polarisation that an equal pressure on all sides gives, is 41.7 pC/N in size. The least principal strain coefficient for a field along the polar axis is too unsure to count as a result, since a small error in the forces would change it by more than a quarter. The smaller entries of d are as uncertain, though the largest is firm.", "Those oversensitive figures came out as follows: e₃₁,f²/ε 2.6 GPa and the least principal strain coefficient −6.0 pC/N.", "The lowest vibration at Γ, at 7 cm⁻¹, is too near zero to tell whether the crystal would distort."]}, "run_times": {"this_property": ["r²SCAN DFPT Γ-point phonons, permittivity and Born charges with their ground state (16 atoms, 48 k-points, further k-points of its own for the field's response): 12 min on 4 vCPUs (Intel Xeon Platinum 8488C).", "r²SCAN DFPT Γ-point phonons with their ground state (16 atoms, 180 k-points): 8 s on one H100 GPU.", "r²SCAN single point with Berry-phase polarisation, 7 runs (16 atoms, 144 k-points): 38 s to 3.0 min each on 4 vCPUs, summing to 8.4 min.", "Together these used 82 vCPU-minutes and 8 s of an H100."]}}